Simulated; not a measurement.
{"formula": "Tl2NpBr2Cl4", "space_group": "C2/m", "property": "refractive index and optical absorption", "method": {"name": "r²SCAN+rVV10 by independent particles, moved to HSE06's gap, without excitons, local fields, phonons or spin–orbit coupling", "program": "dft", "known_error": "We have no test on magnets, and in our tests on 54 other crystals with direct gaps over 1.2 eV, it missed the refractive index measured below the gap by 3% on average."}, "notes": ["In a magnet one shift for all transitions is crude, and those within an ion's own shell, which colour many such crystals, are missing. With Tl and Np, spin–orbit coupling could lower the edge by anything from almost nothing to about 1.2 eV, and no value from this spectrum is corrected for that. If p, d or f levels of Tl and Np form a band edge, spin–orbit coupling mixes them, which can brighten a weak or forbidden transition, though not one that parity forbids, and can shrink the spread between polarisations. r²SCAN+rVV10 misplaces the f levels of Np, so the transitions from or to them are unreliable.", "Spin–orbit coupling, which is left out, splits a partly filled f shell, and may change the gap and this spectrum markedly.", "The onsets share the error of HSE06's gap. We have no test on such magnets, and in our tests on four magnetic dioxides of actinides HSE06 missed the measured gap by 0.3 eV on average.", "The remaining notes are on the crystal's structure and ground state.", "A partly filled 5f shell has several states in r²SCAN, and a calculation can end in one that is up to 0.1 eV per atom above the lowest, with another gap and another ranking of the magnetic orders.", "The ground state's moments on neptunium are the spins alone, without the orbital moments that spin–orbit coupling brings. The real moments on neptunium, and their order, may be quite different, or they may vanish.", "r²SCAN puts the filled 5f levels of neptunium too high and the empty ones too low, so the real gap may be much wider than r²SCAN's, as it was by 1.5 to 2 eV in our tests of three dioxides.", "With spin–orbit coupling a gap in r²SCAN+rVV10 is usually too narrow, so it needn't be nearer the real one than the gap without.", "r²SCAN+rVV10 can choose the wrong magnetic order, or give one to a crystal that really has none."], "caution": "Some of these results are doubtful; see the notes after them.", "structure": {"cell": {"a": 13.03, "b": 7.134, "c": 7.344, "beta": 125.58}, "sites": [["Tl", "4i", 0.2409, 0, 0.7703], ["Np", "2a", 0, 0, 0], ["Br", "4i", 0.2564, 0, 0.3332], ["Cl", "8j", 0.0378, 0.2527, 0.7907]], "relaxed_in": "r²SCAN+rVV10", "starting_structure": "a calculated one from the Alexandria database"}, "values": {"refractive_index_at_long_wavelengths": 1.94, "electronic_permittivity": 3.78, "refractive_index_at_589_nm": 1.99, "refractive_index_at_589_nm_by_polarisation": {"along b": 1.98, "at 59° from c": 2.0, "at 23° from a": 2.0}, "birefringence_at_long_wavelengths": 0.02, "birefringence_at_589_nm": 0.022, "abbe_number": 27, "onset_of_direct_absorption_at_1_per_μm_eV": 4.07, "onset_above_band_gap_eV": 0.8, "onset_of_direct_absorption_at_10_per_μm_eV": 5.13, "direct_absorption_at_589_nm_per_μm": 0, "efficiency_of_an_ideal_solar_cell_0.5_μm_thick_by_direct_absorption_percent": 0.6}, "ground_state": {"method": "r²SCAN+rVV10", "program": "dft", "energy_above_hull_meV_per_atom": 5, "magnetic_order": "antiferromagnetic"}, "notes_on_the_results": {"notes": ["Every transition is moved up by 1.52 eV, which makes the least direct gap 3.29 eV, as in HSE06. That is also its band gap, to within 0.02 eV.", "The transition across r²SCAN+rVV10's least direct gap is forbidden or nearly so: its Kane energy 2|p|²/m is under 0.01 eV. The first transition at that point whose mean Kane energy is 1 eV or more lies 2.84 eV higher.", "Direct absorption that is under 1 per μm, but can still matter in a thick piece, begins at the least direct gap of 3.29 eV.", "Some polarisation reaches 1 per μm at 3.40 eV, but from 3.57 to 4.04 eV none does, and only at 4.12 eV do they all. The first polarisation lies at 38° from a and the last at 8° from b, 52° apart. In between, the strongest absorption falls back to 0.00 per μm, at 3.71 eV.", "Up to 10 eV, the mean ε₂, smoothed by 0.1 eV, has peaks of 0.74 at 4.7 eV and 7.0 at 7.8 eV.", "A weaker band lies below the main absorption, and the onset at 1 per μm may be either's.", "The remaining notes are on the crystal's structure and ground state.", "The crystal's relaxation moved far from the starting structure."]}, "run_times": {"this_property": ["HSE06 single point with band energies, 2 runs (18 atoms, 18 k-points, bands at 6 k-points, spin-polarised): 8.0 to 9.0 min each on 32 vCPUs (Intel Xeon).", "PBEsol+U single point, with its SCF unconverged (18 atoms, 4 k-points, spin-polarised): 67 s on 4 vCPUs (Intel Xeon).", "PBEsol+U single point, 2 runs (18 atoms, 4 k-points, spin-polarised): 18 s to 2.4 min each on 4 vCPUs (Intel Xeon).", "PBEsol+U search for the lowest filling of the orbitals (18 atoms, 4 k-points, spin-polarised, light settings): 3.4 min on 4 vCPUs (Intel Xeon).", "r²SCAN+rVV10 single point with independent-particle optics, 2 runs (18 atoms, 75 k-points, spin-polarised): 2.5 min (1 k-point for the optics, 59 empty bands) and 30 min (121 empty bands, k·p interpolation between the k-points) on 16 vCPUs (Intel Xeon).", "Together these used 18 vCPU-hours."]}}